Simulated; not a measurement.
{"formula": "VCr14Mn", "space_group": "Cmmm", "property": "Bader charges", "method": {"name": "r²SCAN, with Bader's analysis of the density", "program": "our DFT code", "known_error": "In our tests on over 100 crystals, our DFT code's and VASP's mean charges of an element differed by 0.01 e in the median, and by about 0.3 e at most, in perchlorates, where our DFT code's match a calculation with all the electrons."}, "notes": ["Sites are numbered by element in the order of the structure's list, and are given only where an element's atoms differ by 0.05 e or more.", "A Bader charge is not an oxidation state: in a salt it's usually smaller, and in an alloy it also counts how the atoms share the space.", "Our own script averages the atoms' charges, and gives any maximum of the density on a bond between two like atoms of a non-metal or metalloid to those atoms.", "Electrons between the atoms, as in an electride, count as an atom's unless the density has a maximum there.", "The remaining notes are on the crystal's structure and ground state.", "r²SCAN puts the magnetic metals Cr, Fe and Co too low in energy beside many of their compounds, so one that has been made can seem unstable, most of all where that element is among its competing phases.", "r²SCAN can give a metal moments that are too large, or that the real one lacks, and can choose the wrong order.", "r²SCAN's large moments on Cr made several metals' volumes over 5% too large in our tests."], "values": {"mean_charges_e": {"V": 0.5, "Cr": -0.01, "Mn": -0.33}, "charges_of_unlike_sites_e": {"Cr1": 0.01, "Cr2": -0.01, "Cr3": -0.04, "Cr4": 0.0, "Cr5": 0.0, "Cr6": -0.02}, "mean_basin_volumes_Å3": {"V": 11.5, "Cr": 13.1, "Mn": 14.0}}, "structure": {"cell": {"a": 5.929, "b": 8.386, "c": 8.387}, "sites": [["V", "2a", 0, 0, 0], ["Cr", "2c", 0.5, 0, 0.5], ["Cr", "2d", 0, 0, 0.5], ["Cr", "4e", 0.25, 0.25, 0], ["Cr", "4f", 0.25, 0.25, 0.5], ["Cr", "8n", 0, 0.2514, 0.2504], ["Cr", "8o", 0.249, 0, 0.2507], ["Mn", "2b", 0.5, 0, 0]], "relaxed_in": "r²SCAN", "starting_structure": "a calculated one from the Alexandria database"}, "ground_state": {"method": "r²SCAN", "program": "our DFT code", "energy_above_hull_meV_per_atom": 19, "magnetic_order": "ferrimagnetic"}, "run_times": {"this_property": ["Our DFT code, r²SCAN single point with Bader charges (16 atoms, 968 k-points, spin-polarised): 3.2 min on 16 vCPUs (Intel Xeon)."]}}